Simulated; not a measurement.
{"formula": "BaSc2(P2O7)2", "space_group": "P-1", "property": "relaxed structure and formation energy", "method": {"name": "r²SCAN", "program": "dft", "known_error": "On oxides and halides in our tests, it missed measured formation enthalpies by 0.07 eV per atom and volumes by 1% on average. Its competing phases and elements may have used any of our builds. Put on one zero, their energies agreed within 0.13 meV per atom in nine of ten, but about one magnetic run in fifty ended in another state."}, "notes": ["A learned potential took the relaxation's first steps, and DFT finished it. No distortion of lower symmetry was looked for, except any that an order of spins or orbitals brings, so the crystal may be unstable against one.", "The hull is built from a list of measured and predicted phases of these elements, in the same method. Most of those were relaxed by a learned potential and then loosely by DFT, which in a few left the potential's cell as it was.", "In our tests the cohesive energies of 22 transition metals missed by 0.4 eV per atom on average, and a compound carries its elements' errors in proportion.", "A label such as P1 counts that element's sites, in the structure's order.", "The formation energy is relative to bcc Ba, hcp Sc (ferromagnetic in r²SCAN, unlike the real metal; the moments lower that metal by about 40 meV per Sc atom), black P (measured enthalpies usually start from red P or else from white P, which lies higher) and O₂ molecules.", "Our list of phases has no other structure of this formula, so none was compared.", "The gap in r²SCAN is typically 20 to 30% too narrow, by our tests."], "structure": {"cell": {"a": 6.342, "b": 6.43, "c": 8.031, "alpha": 95.88, "beta": 100.57, "gamma": 107.18}, "sites": [["Ba", "1a", 0, 0, 0], ["Sc", "2i", 0.3784, 0.6961, 0.2279], ["P", "2i", 0.1865, 0.4703, 0.8099], ["P", "2i", 0.4734, 0.2476, 0.3324], ["O", "2i", 0.0573, 0.6689, 0.2638], ["O", "2i", 0.2161, 0.6459, 0.9625], ["O", "2i", 0.2732, 0.5992, 0.6623], ["O", "2i", 0.3094, 0.3569, 0.244], ["O", "2i", 0.326, 0.3168, 0.851], ["O", "2i", 0.4287, 0.0276, 0.2184], ["O", "2i", 0.4661, 0.2311, 0.5163]], "relaxed_in": "r²SCAN", "before_relaxation": {"source": "a guess, made by putting other elements into another crystal's structure, and relaxing or resizing it with learned potentials", "space_group": "P-1", "cell": {"a": 6.338, "b": 6.426, "c": 8.069, "alpha": 96.05, "beta": 100.61, "gamma": 107.13}, "sites": [["Ba", "1a", 0, 0, 0], ["Sc", "2i", 0.3781, 0.6945, 0.2295], ["P", "2i", 0.1859, 0.4695, 0.8109], ["P", "2i", 0.4748, 0.2468, 0.3317], ["O", "2i", 0.0578, 0.6701, 0.2649], ["O", "2i", 0.2146, 0.6431, 0.9644], ["O", "2i", 0.2718, 0.6015, 0.6653], ["O", "2i", 0.3097, 0.3545, 0.2428], ["O", "2i", 0.3256, 0.3154, 0.8501], ["O", "2i", 0.4308, 0.0257, 0.2195], ["O", "2i", 0.4688, 0.2347, 0.5155]]}}, "values": {"formation_energy_eV_per_atom": -2.986, "energy_above_hull_meV_per_atom": 0, "cohesive_energy_eV_per_atom": 6.01, "band_gap_eV": 5.67, "gap_is_direct": false, "least_direct_gap_eV": 5.72, "density_g_per_cm3": 3.15, "volume_Å3_per_atom": 14.44, "magnetic_order": "none", "dimensions_of_bonding": 3, "is_polar": false, "nearest_neighbours_Å": {"P–O": 1.5, "Sc–O": 2.05, "Ba–O": 2.82}, "neighbours": {"Ba": "10 O at 2.82 to 3.20 Å", "Sc": "6 O at 2.05 to 2.14 Å [ScO₆ octahedron, angles 83 to 97°]", "P1 and P2": "4 O at 1.50 to 1.61 Å", "O1, O2, O5 and O6": "1 P at 1.51 to 1.53 Å, 1 Sc at 2.07 to 2.14 Å (P–O–Sc 129 to 142°) and 1 Ba at 2.90 to 3.20 Å", "O3": "2 P at 1.60 and 1.61 Å (127° apart)", "O4": "1 P at 1.53 Å, 1 Sc at 2.12 Å (P–O–Sc 127°) and 1 Ba at 2.82 Å", "O7": "1 P at 1.50 Å and 1 Sc at 2.05 Å (P–O–Sc 151°)"}, "shortest_distances_of_other_pairs_Å": {"Ba–P": 3.47, "Ba–Sc": 3.85}, "lowest_mixture_of_other_formulas": [{"formula": "ScPO4", "space_group": "I4_1/amd", "share_of_atoms": 0.571, "formation_energy_eV_per_atom": -3.164, "structure_is_from": "the Materials Project"}, {"formula": "BaP2O6", "space_group": "P2_1/c", "share_of_atoms": 0.429, "formation_energy_eV_per_atom": -2.737, "structure_is_from": "the Materials Project"}], "energy_above_that_mixture_meV_per_atom": -5}, "notes_on_the_results": {"notes": ["Through its 10 O, Ba shares faces with 2 Sc, edges with 4 P, and corners with 4 Sc and 2 P. Through its 6 O, Sc shares a face with 1 Ba, and corners with 2 Ba and 6 P. Through its 4 O, P1 shares an edge with 1 Ba, and corners with 1 Ba, 3 Sc and 1 P (P–O–P 127°). Through its 4 O, P2 shares an edge with 1 Ba, and corners with 3 Sc and 1 P (P–O–P 127°).", "The relaxed crystal is itself among the listed phases, one built by analogy with a form of BaCr₂P₄O₁₄.", "No moments survive from a start with parallel spins.", "The band gap is indirect, from a point near k = (−0.12, 0.1, 0.36) to a point near k = (0.24, −0.56, 0.21). The least direct gap lies at the zone-boundary point k = (0, 0.5, −0.5). Here k is in the reciprocal axes of the conventional cell."]}, "run_times": {"relaxation_and_ground_state": ["The learned potential PET-MAD, first guess at the structure, which DFT may not use (21 atoms): 16 s on 4 vCPUs (AMD EPYC).", "r²SCAN single point, 2 runs (21 atoms): 9 s (36 k-points, spin-polarised) and 11 s (120 k-points) on 16 vCPUs (Intel Xeon).", "r²SCAN relaxation (21 atoms, 36 k-points, 5 steps): 8 s on 16 vCPUs (Intel Xeon).", "r²SCAN single point with band energies, 3 runs (21 atoms, 36 k-points): from 5 s (bands at 15 k-points) to 10 s (bands at 156 k-points) on 16 vCPUs (Intel Xeon), summing to 22 s.", "Together these used 14 vCPU-minutes."]}}